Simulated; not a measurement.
{"formula": "Sc4Ni3Zn", "space_group": "P4/mmm", "property": "surface energy and work function", "of": {"face": "(1 0 1)", "terminations": ["2 Sc, with 2 Ni at 0.92 Å beneath it as cut", "NiZn, with 2 Sc at 0.92 Å beneath it as cut"]}, "method": {"name": "r²SCAN on a slab", "program": "dft", "known_error": "In our r²SCAN tests, work functions were 0.2 eV too low on average and up to 0.7 (37 faces of 16 crystals), and five elements' mean surface energies within 21% of measurement; compounds' are untested."}, "notes": ["The slab has no spin, so any moment that Ni would take up at the face is left out.", "The surface stress is rough: in our test on one face of a metal, it went from 0.8 to 1.9 N/m with the mesh and the thickness.", "The cut breaks 22.7 Sc–Ni (2.73 to 2.80 Å), 17.0 Sc–Sc (3.12 to 3.33 Å), 11.3 Sc–Zn (2.80 Å), 8.5 Ni–Ni (3.18 to 3.23 Å) and 8.5 Ni–Zn (3.18 to 3.23 Å) bonds per nm², for the two new faces together.", "The slab's two sides differ, so its energy and stress are their means, and any pair of numbers is in the order of the terminations.", "The slab is bare and stoichiometric. A learned potential (PET-OMat) chose its cut and starting positions, from which r²SCAN relaxed it, with its middle held. A reconstruction may have been missed, and no other thickness was tried."], "structure": {"cell": {"a": 4.491, "c": 6.452}, "sites": [["Sc", "4i", 0, 0.5, 0.2418], ["Ni", "1a", 0, 0, 0], ["Ni", "1b", 0, 0, 0.5], ["Ni", "1c", 0.5, 0.5, 0], ["Zn", "1d", 0.5, 0.5, 0.5]], "relaxed_in": "r²SCAN", "starting_structure": "a calculated one from the Alexandria database", "slab": {"atoms": 24, "thickness_A": 11.1, "surface_cell": {"a": 4.49, "b": 7.86, "gamma": 90.0}}}, "values": {"mean_surface_energy_J_per_m2": 1.6, "work_function_eV": [2.73, 3.67], "mean_tensile_surface_stress_averaged_over_directions_N_per_m": 1.6, "outer_atoms_move_out_from_slab_middle_A": [{"Sc": -0.04}, {"Zn": -0.21, "Ni": -0.52}]}, "ground_state": {"method": "r²SCAN", "program": "dft", "energy_above_hull_meV_per_atom": 19, "magnetic_order": "none"}, "notes_on_the_results": {"notes": ["Another cut of this face gives 1.53 J/m².", "Another cut of this face gives 1.56 J/m²."]}, "run_times": {"this_property": ["The learned potential PET-OMat, first guess at the structure, which DFT may not use (8 atoms): 8 s on 4 vCPUs (Intel Xeon).", "The learned potential PET-OMat, screening and relaxations of candidate slabs, 4 runs (at most 112 atoms): from 29 s (1 face) to 5.0 min (13 faces) on 16 vCPUs, summing to 7.1 min.", "r²SCAN relaxation in a fixed cell, 5 runs (cell with vacuum): from 15 s (16 atoms, 81 k-points, 4 steps) to 2.6 min (48 atoms, 25 k-points, 7 steps) on 16 vCPUs (AMD EPYC), summing to 5.7 min.", "r²SCAN single point, 5 runs: from 29 s (16 atoms, 882 k-points) to 3.0 min (48 atoms, 49 k-points, cell with vacuum) on 16 vCPUs (AMD EPYC), summing to 6.4 min.", "r²SCAN single point, 4 runs: from 17 s (8 atoms, 1,859 k-points) to 45 s (8 atoms, 1,638 k-points) on 4 vCPUs (AMD EPYC), summing to 2.3 min.", "Together these used 5.3 vCPU-hours.", "These runs were for 5 cuts of its faces together."]}}